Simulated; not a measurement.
{"layers_of": "acac", "formula": "C5H7O2", "series": "Only the coverage changes.", "abbreviations": {"acac": "acetylacetonate, C5H7O2"}, "face": "NiAl(100)", "about": "Part of a network of reactions for the thermal atomic layer deposition of NiAl on itself. The slab was cut from the crystal at rev-vdW-DF2's lattice (a = 2.881 Å), and is 8.6 Å thick, with its lowest 57% of atoms held and Al outermost. In rev-vdW-DF2 its surface energy is 26% above that of the lowest face that was tried, (110), at chemical potentials midway between those of the film's equilibria with its two neighbouring solids. In rev-vdW-DF2's tests of this slab with Cl, CO and an adatom, a finer k-mesh than the energies' moved an energy of adsorption by up to 0.02 eV (1.4%), a wider cell (where the site was the same) by 0.007 eV (0.4%), and more held layers by 0.03 eV (1.9%), where the percentages are of those energies' mean size.", "method": "Plane-wave PAW DFT in our DFT code. rev-vdW-DF2 made the structures and vibrations, from starts that learned potentials proposed, and r²SCAN+rVV10, optB88-vdW and RPBE are single points on those structures. optB88-vdW is close kin to rev-vdW-DF2, so their agreement shows little. RPBE has no dispersion, so it binds large fragments too weakly, to the slab and to each other. A star marks what is adsorbed. Energies are electronic, with no zero-point energy unless they say so. PET-MAD ran with D3 dispersion. The slab is Al72Ni54, with its lowest 72 atoms held, in a cell of 1.49 nm² by 30 Å, with a dipole correction. Its k-mesh is 2×2 shifted for structures and 3×3 shifted for energies, which are extrapolated from a Gaussian smearing of 0.2 eV. Each energy had a search for lower electronic states. rev-vdW-DF2's also tested for a magnet, and the other methods have spin only where it found one. Each layer is the lowest that was found with every copy whole and touching the slab, and with no atom of the slab over about 1.8 Å from its site. It has to repeat with the cell, so an order that doesn't fit is missed. Copies may not come within bonding distance, of about 1.25 single bonds, except by metal, Si or B atoms, or as bare P. Nothing here tests a layer against breaking up, or against a compound of the film. The cell holds only a few copies, and some counts can't pack evenly in it. So where the binding jumps, and by how much, depends on the cell as well as on the ligand. ", "known_errors": ["Against 9 binding energies of H, O and small molecules on Ru, Rh and Ir, derived from measurements, the mean absolute error was 0.33 eV (29% of the mean size) in rev-vdW-DF2, 0.49 (43%) in r²SCAN+rVV10, 0.33 (29%) in optB88-vdW and 0.29 (25%) in RPBE. In rev-vdW-DF2, all of them were too strong. RPBE's error is mostly that of NH₃ and two alkanes, which it binds too weakly or not at all. In rev-vdW-DF2, 7 differences between them of over 0.2 eV (0.61 on average) were 25% off, and 100% had the right sign. So rev-vdW-DF2 missed our pass mark (0.2 eV and 25%, with differences under 50% off and 85% right in sign). Trends between faces are barely tested. No measured case had a halogen, a precursor or a large ligand, or was on Mo or a compound.", "Against the 7 densest layers seen in vacuum on Ru and Rh, the mean absolute error was 0.10 of a layer (17% of the mean size) in rev-vdW-DF2, 0.14 (23%) in r²SCAN+rVV10, 0.10 (17%) in optB88-vdW and 0.08 (14%) in RPBE. Ours end where one more molecule binds by under 30 kT, partly at assumed temperatures, and Cl's and Br's were 56% and 31% too dense in rev-vdW-DF2, though slow sticking may limit the measured ones. Against 2 measured falls of binding with coverage on Ru, the mean absolute error was 0.18 eV (41% of the mean size) in rev-vdW-DF2, 0.15 (34%) in r²SCAN+rVV10, 0.18 (40%) in optB88-vdW and 0.07 (16%) in RPBE. So rev-vdW-DF2 met our pass mark (20% in the layers, and 0.2 eV and 50% in the falls). No measured case was of a large ligand, or on Mo or a compound.", "For 42 random fragments and faces, a search twice as long from another seed differed by 0.010 eV a copy on average over 216 counts (4% of their mean change with coverage), and 0.24 at worst, where no atom of the slab had moved by over 0.8 Å. Where one had, it was 0.037 eV a copy on average over 69 counts (11% of their mean change with coverage), and 0.23 at worst.", "In 54 random cases with no spin in the narrower cells, VASP's r²SCAN+rVV10 gave the changes in a copy's mean energy with coverage within 0.011 eV of this program's on average (2.4% of their mean size), and 0.05 eV at worst."], "search": "At each count the learned potential PET-MAD began 48 to 96 relaxations, of ordered and random arrangements and of changes to the lowest. Another learned potential also ranked the lowest, with short anneals. DFT relaxed up to 5 of each count, and a lower one may exist.", "reaction": "5 CH4(g) + 2 H2O(g) → acac* + 8.5 H2(g)", "how_to_read": "A further copy's energy is the mean for those added since the row before. Structures have z from the clean slab's highest atom, and leave out H. Distances between copies leave out H.", "clean_face_in_rev-vdW-DF2": {"sides_Å": [[12.22, 0.0], [0.0, 12.22]], "repeats_of_its_smallest_cell": 18, "work_function_eV": 4.24, "highest_atoms_Å": "Ni 10.19 10.19 -1.38; Ni 6.11 10.18 -1.37; Ni 8.15 8.15 -1.38; Ni 10.18 6.11 -1.38; Ni 2.04 10.18 -1.39; Ni 4.08 8.15 -1.38; Ni 6.11 6.11 -1.38; Ni 8.14 4.07 -1.38; Ni 10.18 2.04 -1.38; Ni 0.00 8.15 -1.38; Ni 2.04 6.11 -1.38; Ni 4.07 4.08 -1.38; Ni 6.11 2.04 -1.38; Ni 8.15 0.00 -1.38; Ni 0.00 4.07 -1.38; Ni 2.03 2.04 -1.38; Ni 4.07 0.00 -1.38; Ni 0.00 0.00 -1.38; Al 10.18 8.15 0.00; Al 6.11 8.15 0.00; Al 8.15 6.11 0.00; Al 10.18 4.08 0.00; Al 2.04 8.15 0.00; Al 4.08 6.11 0.00; Al 6.11 4.07 0.00; Al 8.15 2.04 0.00; Al 10.19 0.00 0.00; Al 0.00 6.11 0.00; Al 2.04 4.07 0.00; Al 4.07 2.04 0.00; Al 6.11 0.00 0.00; Al 8.15 10.18 0.00; Al 0.00 2.03 0.00; Al 2.04 0.00 0.00; Al 4.07 10.18 0.00; Al 0.00 10.18 0.00"}, "layers": [{"copies": 1, "per_nm²": 0.7, "each_further_copy_eV": {"rev-vdW-DF2": 1.72, "r²SCAN+rVV10": 2.18, "optB88-vdW": 1.39, "RPBE": 4.11, "range": "2.72 eV, 116% of their mean size (0.79 eV without RPBE)", "signs": "agree"}, "in_rev-vdW-DF2": {"copies_by_their_bonds": {"C to 1 Al (×3); O to 2 Al (×2)": 1}, "bonds_to_the_slab_Å": {"C–Al": "2.00 to 2.20", "O–Al": "1.82 to 1.99"}, "mean_bader_charge_e": -3.78, "work_function_eV": 4.11, "largest_move_of_a_slab_atom_Å": 0.25, "structure_Å": "C -0.25 13.18 3.10; C 0.13 12.63 1.74; O -0.94 11.68 1.31; C 1.48 11.83 1.73; C 1.31 10.31 1.72; C 0.96 9.67 3.05; O 2.60 9.58 1.27"}}, {"copies": 2, "per_nm²": 1.3, "each_further_copy_eV": {"rev-vdW-DF2": 1.84, "r²SCAN+rVV10": 2.25, "optB88-vdW": 1.58, "RPBE": 3.98, "range": "2.40 eV, 99% of their mean size (0.67 eV without RPBE)", "signs": "agree"}, "mean_of_all_copies_eV": {"rev-vdW-DF2": 1.78, "r²SCAN+rVV10": 2.21, "optB88-vdW": 1.48, "RPBE": 4.04}, "in_rev-vdW-DF2": {"copies_by_their_bonds": {"C to 1 Al (×2); O to 1 Al (×2)": 1, "C to 1 Al (×2); O to 1 Al; O to 2 Al": 1}, "bonds_to_the_slab_Å": {"C–Al": "2.06 to 2.33", "O–Al": "1.78 to 2.07"}, "to_the_nearest_other_copy_Å": "3.16", "mean_bader_charge_e": -2.39, "work_function_eV": 3.71, "largest_move_of_a_slab_atom_Å": 0.32, "structure_Å": "C 1.52 8.17 3.01; C 1.78 9.09 1.81; O 0.64 9.94 1.64; C 3.05 9.89 2.08; C 3.15 11.27 2.31; C 4.23 11.83 3.18; O 2.34 12.17 1.80; C 7.49 13.59 3.00; C 8.05 12.97 1.73; O 7.14 11.88 1.31; C 9.43 12.32 2.01; C 9.50 10.97 2.48; C 10.44 10.57 3.57; O 8.86 10.00 1.89"}}, {"copies": 3, "per_nm²": 2.0, "each_further_copy_eV": {"rev-vdW-DF2": 1.88, "r²SCAN+rVV10": 2.3, "optB88-vdW": 1.55, "RPBE": 4.27, "range": "2.72 eV, 109% of their mean size (0.75 eV without RPBE)", "signs": "agree"}, "mean_of_all_copies_eV": {"rev-vdW-DF2": 1.81, "r²SCAN+rVV10": 2.24, "optB88-vdW": 1.51, "RPBE": 4.12}, "in_rev-vdW-DF2": {"copies_by_their_bonds": {"C to 1 Al (×2); O to 1 Al (×2)": 2, "C to 1 Al (×2); O to 1 Al; O to 2 Al": 1}, "bonds_to_the_slab_Å": {"C–Al": "2.07 to 2.30", "O–Al": "1.77 to 2.06"}, "to_the_nearest_other_copy_Å": "3.15 to 3.26", "mean_bader_charge_e": -2.37, "work_function_eV": 3.58, "largest_move_of_a_slab_atom_Å": 0.3, "structure_Å": "C 1.35 8.80 2.96; C 1.93 9.44 1.71; O 1.02 10.54 1.30; C 3.30 10.09 2.01; C 3.38 11.44 2.47; C 4.32 11.84 3.56; O 2.75 12.40 1.89; C 7.65 14.15 3.05; C 7.90 13.29 1.81; O 6.74 12.46 1.63; C 9.17 12.46 2.05; C 9.21 11.08 2.30; C 10.24 10.48 3.21; O 8.39 10.22 1.76; C 8.33 6.69 3.01; C 9.20 6.36 1.79; O 10.11 7.45 1.58; C 9.97 5.06 2.07; C 11.34 4.95 2.33; C 11.87 3.90 3.26; O 12.27 5.70 1.78"}}, {"copies": 4, "per_nm²": 2.7, "each_further_copy_eV": {"rev-vdW-DF2": 1.96, "r²SCAN+rVV10": 2.3, "optB88-vdW": 1.6, "RPBE": 4.62, "range": "3.02 eV, 115% of their mean size (0.70 eV without RPBE)", "signs": "agree"}, "mean_of_all_copies_eV": {"rev-vdW-DF2": 1.85, "r²SCAN+rVV10": 2.26, "optB88-vdW": 1.53, "RPBE": 4.25}, "in_rev-vdW-DF2": {"copies_by_their_bonds": {"C to 1 Al (×2); O to 1 Al (×2)": 4}, "bonds_to_the_slab_Å": {"C–Al": "2.06 to 2.29", "O–Al": "1.77 to 1.83"}, "to_the_nearest_other_copy_Å": "2.88", "mean_bader_charge_e": -2.31, "work_function_eV": 3.64, "largest_move_of_a_slab_atom_Å": 0.17, "structure_Å": "C 9.78 8.41 3.05; C 10.01 9.20 1.76; O 8.89 10.07 1.57; C 11.34 10.03 1.95; C 11.25 11.38 2.37; C 12.04 11.92 3.52; O 10.52 12.25 1.73; C 2.14 7.71 3.02; C 3.02 7.93 1.79; O 3.83 6.76 1.64; C 3.85 9.21 2.03; C 5.23 9.25 2.28; C 5.84 10.24 3.23; O 6.09 8.45 1.71; C 3.98 1.60 3.02; C 3.10 1.82 1.79; O 2.28 0.65 1.64; C 2.26 3.10 2.03; C 0.88 3.14 2.28; C 0.27 4.13 3.22; O 0.02 2.34 1.71; C 8.55 2.30 3.05; C 8.32 3.09 1.76; O 9.44 3.96 1.57; C 6.99 3.92 1.95; C 7.09 5.27 2.37; C 6.29 5.81 3.52; O 7.81 6.13 1.73"}}, {"copies": 5, "per_nm²": 3.3, "each_further_copy_eV": {"rev-vdW-DF2": 3.72, "r²SCAN+rVV10": 4.11, "optB88-vdW": 3.25, "RPBE": 6.66, "range": "3.41 eV, 77% of their mean size (0.86 eV without RPBE)", "signs": "agree"}, "mean_of_all_copies_eV": {"rev-vdW-DF2": 2.22, "r²SCAN+rVV10": 2.63, "optB88-vdW": 1.87, "RPBE": 4.73}, "in_rev-vdW-DF2": {"copies_by_their_bonds": {"C to 1 Al (×2); O to 1 Al (×2)": 2, "C to 1 Al; O to 1 Al (×2)": 1, "O to 1 Al (×2)": 1, "C to 1 Al (×2); O to 1 Al; O to 2 Al": 1}, "bonds_to_the_slab_Å": {"C–Al": "2.07 to 2.14", "O–Al": "1.76 to 2.08"}, "to_the_nearest_other_copy_Å": "2.91 to 2.99", "mean_bader_charge_e": -2.08, "work_function_eV": 3.25, "largest_move_of_a_slab_atom_Å": 0.26, "structure_Å": "C 6.52 4.99 2.79; C 5.30 4.71 1.91; O 4.58 5.91 1.60; C 4.41 3.77 2.65; C 3.07 3.59 2.61; C 2.39 2.71 3.62; O 2.20 4.13 1.73; C 9.94 3.89 3.06; C 10.05 3.08 1.77; O 8.87 2.26 1.66; C 11.38 2.19 1.91; C 11.20 0.86 2.40; C 11.74 0.40 3.72; O 10.52 -0.01 1.74; C 8.48 11.53 3.91; C 7.84 10.48 3.06; O 8.13 10.49 1.80; C 6.94 9.58 3.66; C 6.16 8.62 3.01; C 5.06 7.94 3.77; O 6.32 8.34 1.77; C -1.72 8.40 3.05; C -0.95 8.24 1.74; O -0.11 9.39 1.58; C -0.08 6.91 1.90; C 1.26 7.07 2.36; C 1.75 6.44 3.62; O 2.12 7.80 1.72; C 5.35 12.80 2.93; C 4.74 12.28 1.63; O 3.68 13.21 1.20; C 4.02 10.93 1.92; C 2.67 10.97 2.38; C 2.21 10.28 3.62; O 1.75 11.62 1.74"}}, {"copies": 6, "per_nm²": 4.0, "each_further_copy_eV": {"rev-vdW-DF2": 5.61, "r²SCAN+rVV10": 6.24, "optB88-vdW": 5.14, "RPBE": 8.8, "range": "3.66 eV, 57% of their mean size (1.10 eV without RPBE)", "signs": "agree"}, "mean_of_all_copies_eV": {"rev-vdW-DF2": 2.79, "r²SCAN+rVV10": 3.23, "optB88-vdW": 2.42, "RPBE": 5.41}, "in_rev-vdW-DF2": {"copies_by_their_bonds": {"C to 1 Al (×2); O to 1 Al; O to 2 Al": 3, "O to 1 Al (×2)": 3}, "bonds_to_the_slab_Å": {"C–Al": "2.02 to 2.04", "O–Al": "1.77 to 2.05"}, "to_the_nearest_other_copy_Å": "2.94 to 3.04", "mean_bader_charge_e": -1.96, "work_function_eV": 2.74, "largest_move_of_a_slab_atom_Å": 0.28, "structure_Å": "C 5.50 8.64 2.92; C 5.00 8.05 1.62; O 3.82 8.89 1.23; C 4.46 6.58 1.77; C 5.37 5.61 2.42; C 5.64 5.67 3.90; O 5.98 4.66 1.78; C 9.57 8.64 2.92; C 9.08 8.05 1.62; O 7.89 8.88 1.23; C 8.54 6.58 1.77; C 9.45 5.61 2.42; C 9.72 5.68 3.90; O 10.06 4.66 1.78; C 1.43 8.64 2.92; C 0.93 8.05 1.62; O -0.25 8.88 1.23; C 0.39 6.58 1.77; C 1.30 5.61 2.42; C 1.57 5.67 3.90; O 1.91 4.66 1.78; C 8.02 3.11 3.66; C 7.39 1.96 2.96; O 7.72 1.79 1.71; C 6.49 1.13 3.62; C 5.76 0.06 3.11; C 4.93 -0.72 4.09; O 5.79 -0.36 1.87; C 12.10 3.10 3.65; C 11.47 1.96 2.96; O 11.79 1.78 1.71; C 10.56 1.13 3.62; C 9.84 0.06 3.11; C 9.00 -0.73 4.09; O 9.86 -0.36 1.87; C 3.95 3.10 3.65; C 3.32 1.96 2.96; O 3.64 1.78 1.71; C 2.41 1.13 3.62; C 1.69 0.06 3.11; C 0.85 -0.73 4.09; O 1.71 -0.36 1.87"}}, {"copies": 7, "per_nm²": 4.7, "each_further_copy_eV": {"rev-vdW-DF2": 8.53, "r²SCAN+rVV10": 9.15, "optB88-vdW": 8.25, "RPBE": 10.93, "range": "2.68 eV, 29% of their mean size (0.90 eV without RPBE)", "signs": "agree"}, "mean_of_all_copies_eV": {"rev-vdW-DF2": 3.61, "r²SCAN+rVV10": 4.07, "optB88-vdW": 3.25, "RPBE": 6.19}, "in_rev-vdW-DF2": {"copies_by_their_bonds": {"O to 1 Al": 2, "C to 1 Al (×2); O to 1 Al; O to 2 Al": 1, "O to 1 Al; O to 2 Al": 1, "C to 1 Al (×2); O to 1 Al (×2)": 1, "C to 1 Al (×2); O to 1 Al": 1, "O to 1 Al (×2)": 1}, "bonds_to_the_slab_Å": {"C–Al": "2.01 to 2.14", "O–Al": "1.76 to 2.18"}, "to_the_nearest_other_copy_Å": "2.57 to 2.96", "mean_bader_charge_e": -1.55, "work_function_eV": 3.37, "largest_move_of_a_slab_atom_Å": 0.33, "structure_Å": "C 10.65 3.16 2.57; C 11.24 3.94 1.44; O 12.57 3.29 1.16; C 11.44 5.45 1.69; C 10.20 5.92 2.31; C 10.22 6.09 3.80; O 9.06 6.01 1.73; C 6.02 6.10 4.04; C 4.86 5.88 3.13; O 4.98 6.25 1.89; C 3.72 5.29 3.66; C 2.69 4.75 2.91; C 1.67 3.94 3.59; O 2.68 4.87 1.59; C 9.59 12.68 3.28; C 9.06 12.53 1.83; O 8.29 13.67 1.52; C 8.16 11.15 1.81; C 6.95 11.60 2.46; C 6.82 11.85 3.92; O 6.01 12.11 1.75; C -0.87 10.32 2.67; C -0.35 9.28 1.70; O -1.38 8.28 1.54; C 1.03 8.68 2.06; C 0.95 7.93 3.36; C 0.60 8.68 4.65; O 1.10 6.72 3.49; C 3.58 8.76 3.96; C 4.62 9.22 3.02; O 4.29 9.56 1.82; C 5.93 9.17 3.51; C 7.06 8.74 2.84; C 8.31 8.56 3.62; O 7.07 8.35 1.60; C 2.13 -0.38 6.35; C 3.13 -0.67 5.25; O 4.25 -1.10 5.60; C 2.86 -0.48 3.84; C 1.81 0.15 3.23; C 0.72 0.85 4.00; O 1.69 0.23 1.92; C 4.20 2.18 4.39; C 4.90 2.45 3.09; O 4.19 2.22 2.00; C 6.19 2.94 3.09; C 7.06 3.22 4.21; C 6.80 2.79 5.65; O 8.11 3.87 4.02"}}], "denser_layers": "The search stopped once further copies bound over 3.5 eV more weakly than a lone one on PET-MAD. Beyond 5 in the cell further copies bind over 3.5 eV more weakly than a lone one in rev-vdW-DF2, so those rows are forced packings. A real layer may saturate well before that.", "lower_structures": ["In rev-vdW-DF2, with 7 in the cell, a start in which two copies came within bonding distance ended 0.62 eV a cell lower, so that layer is at best metastable."], "whether_the_methods_agree_on_further_copies": {"margin_eV": 0.05, "on_each_member's_sign": {"agree": 7, "disagree": 0}, "on_each_pair's_order": {"agree": 17, "disagree": 1, "too_close_to_tell": 3}}, "run_times": ["a search for a fragment's layers with the learned potential PET-MAD (224 atoms): 3,489 s on 16 vCPUs (Intel Xeon).", "anneals by molecular dynamics, and relaxations with a learned potential, and not DFT, 7 runs (140 to 224 atoms): 118 to 147 s each on one shared H100.", "relaxations with a learned potential, and not DFT, 7 runs (140 to 224 atoms): 2 to 6 s each on one shared H100.", "rev-vdW-DF2 relaxation of a slab in our DFT code, 28 runs (126 to 224 atoms): 69 to 1,240 s each on 16 vCPUs (AMD EPYC, Intel Xeon).", "rev-vdW-DF2 single point on a slab in our DFT code, with a search for lower electronic states, 7 runs (126 to 196 atoms): 56 to 1,469 s each on 16 vCPUs (AMD EPYC, Intel Xeon).", "r²SCAN+rVV10 single point on a slab in our DFT code, with a search for lower electronic states, 6 runs (126 to 196 atoms): 351 to 772 s each on 16 vCPUs (AMD EPYC, Intel Xeon).", "optB88-vdW single point on a slab in our DFT code, with a search for lower electronic states, 6 runs (126 to 196 atoms): 111 to 435 s each on 16 vCPUs (AMD EPYC, Intel Xeon).", "RPBE single point on a slab in our DFT code, with a search for lower electronic states, 6 runs (126 to 196 atoms): 76 to 155 s each on 16 vCPUs (AMD EPYC, Intel Xeon).", "rev-vdW-DF2 single point on a slab in our DFT code, with a search for lower electronic states, 2 runs (210 to 224 atoms): 683 to 689 s each on 32 vCPUs (AMD EPYC).", "r²SCAN+rVV10 single point on a slab in our DFT code, with a search for lower electronic states, 2 runs (210 to 224 atoms): 228 to 306 s each on 32 vCPUs (AMD EPYC, Intel Xeon).", "optB88-vdW single point on a slab in our DFT code, with a search for lower electronic states, 2 runs (210 to 224 atoms): 76 to 90 s each on 32 vCPUs (AMD EPYC).", "RPBE single point on a slab in our DFT code, with a search for lower electronic states, 2 runs (210 to 224 atoms): 52 to 92 s each on 32 vCPUs (AMD EPYC, Intel Xeon)."]}